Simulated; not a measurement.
{"formula": "Sr2Ag2ZrS5", "space_group": "C2/m", "property": "Seebeck coefficient against doping and temperature", "of": {"carriers": "holes"}, "method": {"name": "Boltzmann equation at a constant relaxation time, on HSE06's bands with spin–orbit coupling, as our own script fitted them to its levels and r²SCAN's", "program": "The DFT code and BoltzTraP2 26.3.1", "known_error": "In our tests on 16 doped crystals with gaps under 1 eV in r²SCAN, it missed 66 measured coefficients by 20 μV/K in the median, and nine in ten by under 70. Our checks add no k-points between the lines that a note describes, so a value can occasionally be off by several times what they show, above all where many bands cross near an edge, as in a supercell."}, "notes": ["Each mass is that of one parabolic band with as many holes and the same conductivity or Seebeck coefficient.", "The values without an axis are for grains of all orientations side by side. In so low a symmetry the axes are the conductivity's principal ones, which are found anew at each doping and temperature.", "While one sign of carrier conducts, the coefficient depends on how the relaxation time changes with energy, and not on its length. The second set of values has scattering in proportion to the density of states, which in doped crystals missed measurements by more, nearly always falling short, and sometimes had the wrong sign.", "The highest power factor is sought among the dopings of 10¹⁷ to 10²¹ per cm³ that give the coefficient the carriers' own sign, and leave the Fermi level within 0.5 eV of the gap.", "Doping only moves the Fermi level in the static crystal's bands, which is crude at 10²¹ per cm³. Phonon drag and polarons are left out, and whether the crystal can be so doped or so heated isn't calculated.", "The remaining notes are on the crystal's structure and ground state.", "r²SCAN puts Cu's and Ag's filled d levels too high, so such a compound's gap is typically 0.6 to 1.1 eV too narrow, and can close."], "caution": "Some of these results are doubtful; see the notes after them.", "structure": {"cell": {"a": 13.024, "b": 3.895, "c": 10.285, "beta": 120.18}, "sites": [["Ag", "4i", 0.3496, 0, 0.5842], ["Sr", "4i", 0.1546, 0, 0.7418], ["Zr", "2a", 0, 0, 0], ["S", "2d", 0, 0.5, 0.5], ["S", "4i", 0.1716, 0, 0.2697], ["S", "4i", 0.3933, 0, 0.0571]], "relaxed_in": "r²SCAN", "starting_structure": "a calculated one, made by putting other elements into a structure from the Materials Project or the Crystallography Open Database and relaxing it with the learned potential PET-OMat"}, "values": {"net_doping_per_cm3": [1e+18, 1e+19, 1e+20, 1e+21], "seebeck_coefficient_microvolt_per_K": {"300 K": [447, 254, 95, 25], "600 K": [544, 348, 166, 60], "900 K": [602, 415, 228, 101]}, "seebeck_coefficient_with_scattering_by_density_of_states_microvolt_per_K": {"300 K": [394, 202, 51, -38], "600 K": [480, 284, 102, -30], "900 K": [527, 338, 148, -3]}, "seebeck_coefficient_by_axis_microvolt_per_K": {"best conducting": {"300 K": [446, 253, 94, 22], "600 K": [541, 345, 163, 55], "900 K": [592, 410, 222, 94]}, "second": {"300 K": [449, 256, 98, 27], "600 K": [549, 353, 172, 59], "900 K": [615, 420, 232, 99]}, "third": {"300 K": [444, 251, 93, 32], "600 K": [543, 347, 168, 92], "900 K": [610, 431, 248, 144]}}, "conductivity_over_relaxation_time_1e18_per_ohm_m_s": {"300 K": [0.047, 0.47, 4.1, 19], "600 K": [0.04, 0.39, 3.5, 18], "900 K": [0.031, 0.3, 2.8, 16]}, "conductivity_over_relaxation_time_by_axis_1e18_per_ohm_m_s": {"best conducting": {"300 K": [0.083, 0.82, 7.2, 31], "600 K": [0.068, 0.68, 6.0, 28], "900 K": [0.052, 0.51, 4.7, 26]}, "second": {"300 K": [0.046, 0.45, 4.1, 22], "600 K": [0.039, 0.39, 3.6, 20], "900 K": [0.031, 0.31, 2.9, 17]}, "third": {"300 K": [0.013, 0.13, 1.1, 5.0], "600 K": [0.011, 0.11, 0.94, 5.1], "900 K": [0.0086, 0.084, 0.78, 5.2]}}, "undoped_seebeck_coefficient_microvolt_per_K": {"600 K": -111, "900 K": -151}, "undoped_seebeck_coefficient_with_scattering_by_density_of_states_microvolt_per_K": {"600 K": 16, "900 K": -108}, "undoped_seebeck_coefficient_by_axis_microvolt_per_K": {"best conducting": {"600 K": -282, "900 K": -295}, "second": {"600 K": 350, "900 K": 222}, "third": {"600 K": 96, "900 K": 142}}, "undoped_conductivity_over_relaxation_time_1e18_per_ohm_m_s": {"600 K": 6.5e-05, "900 K": 0.0049}, "undoped_conductivity_over_relaxation_time_by_axis_1e18_per_ohm_m_s": {"best conducting": {"600 K": 0.00013, "900 K": 0.01}, "second": {"600 K": 3.9e-05, "900 K": 0.0027}, "third": {"600 K": 2.3e-05, "900 K": 0.0017}}, "undoped_carriers_of_each_sign_per_cm3": {"600 K": 760000000000000.0, "900 K": 6.6e+16}, "fermi_level_below_the_valence_band_top_eV": {"300 K": [-0.07, -0.01, 0.1, 0.33], "600 K": [-0.2, -0.08, 0.06, 0.3], "900 K": [-0.37, -0.19, 0.01, 0.26]}, "conductivity_mass_in_electron_masses": {"300 K": [0.59, 0.6, 0.68, 1.5], "600 K": [0.71, 0.72, 0.8, 1.6], "900 K": [0.93, 0.94, 1.0, 1.8]}, "seebeck_mass_in_electron_masses": {"300 K": [0.7, 0.7, 0.73, 0.83], "600 K": [0.74, 0.74, 0.77, 1.0], "900 K": [0.84, 0.84, 0.87, 1.2]}, "highest_power_factor_over_relaxation_time_1e10_W_per_m_K2_s": {"300 K": 4.0, "600 K": 9.8, "900 K": 17}, "doping_at_that_power_factor_per_cm3": {"300 K": 5e+19, "600 K": 1e+20, "900 K": 4e+20}, "seebeck_coefficient_at_that_power_factor_microvolt_per_K": {"300 K": 138, "600 K": 151, "900 K": 144}, "gap_of_these_bands_eV": 1.16}, "ground_state": {"method": "r²SCAN", "program": "dft", "energy_above_hull_meV_per_atom": 13, "magnetic_order": "none"}, "notes_on_the_results": {"notes": ["The bands are r²SCAN's, corrected by a fit to HSE06's own levels at 41 k-points. Near the edges the fit misses a point that is left out of it by about 3 meV, on average.", "The bands have a gap of 1.16 eV, against a gap of 0.61 eV in r²SCAN with spin–orbit coupling.", "Within 0.3 eV of their top, the valence bands have maxima at Γ (one valley).", "The sums count the calculated bands' states within 1.2 eV of the band edges, with BoltzTraP2's limit on the Fermi function's argument (fd._FD_XMAX) set to 60. For the second set, our script finds the mean squared velocity at each energy in bins of 0.005 meV, on up to eight randomly shifted k-meshes.", "BoltzTraP2 interpolated the bands from 539 k-points that symmetry leaves distinct, and misses further points near the edges by about 1 meV. The crystal's lattice planes lie up to 8.9 Å apart, so each k-point near a band edge was put on a line of 12 across the zone, at right angles to those planes. As a check, the sums were repeated with lines of half as many, and with a Fourier series that is smoother from one line to the next, each time with other random shifts. That changes the given tables of Seebeck coefficients and conductivities by 3% or less, with a coefficient's size taken as at least 86 μV/K and at most 500.", "The undoped crystal's own electrons and holes change the coefficient by 10 μV/K or more up to 10¹⁸ per cm³ at 900 K, and the second set's often at heavier doping and lower temperature too. Those values hang on the gap, and on giving electrons and holes the same relaxation time.", "The undoped values hang on the gap, and the coefficient above all on the assumption that electrons and holes have the same relaxation time. At 600 K the two sets disagree even in its sign, so the bands alone don't settle it. At 600 and 900 K they hold only for a perfect crystal, since a real one's defects can outnumber so few carriers. At 300 K so few carriers cross the gap that they aren't given."]}, "run_times": {"this_property": ["r²SCAN+SOC single point with band energies, 5 runs (10 atoms, 108 k-points): from 17 s (bands at 11 k-points) to 56 s (bands at 96 k-points) on 16 vCPUs (Intel Xeon), summing to 2.8 min.", "Gaussian-process model of a hybrid's correction to the bands, 3 runs: 1 s each on 4 vCPUs (AMD EPYC), summing to 3 s.", "HSE06+SOC single point with band energies, 2 runs (10 atoms, 24 k-points, light settings): 90 s (bands at 12 k-points) and 1.8 min (bands at 18 k-points) on 16 vCPUs (Intel Xeon).", "r²SCAN+SOC single point with band energies, 2 runs (10 atoms, 108 k-points, bands at 140 k-points): 83 to 91 s each on 16 vCPUs (Intel Xeon).", "BoltzTraP2, band interpolation and Boltzmann transport, 3 runs (10 atoms, 7 bands): from 11 s to 16 s (both of those: 539 irreducible k-points) on 4 vCPUs (AMD EPYC), summing to 42 s.", "BoltzTraP2, band interpolation and search for valleys (10 atoms, 7 bands, 265 irreducible k-points): 3 s on 4 vCPUs (AMD EPYC).", "Together these used 2.4 vCPU-hours."]}}